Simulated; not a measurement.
{"formula": "Mg2ZnWO6", "space_group": "R3", "property": "Bader charges", "method": {"name": "r²SCAN, with Bader's analysis of the density", "program": "our DFT code", "known_error": "In our tests on over 100 crystals, our DFT code's and VASP's mean charges of an element differed by 0.01 e in the median, and by about 0.3 e at most, in perchlorates, where our DFT code's match a calculation with all the electrons."}, "notes": ["Sites are numbered by element in the order of the structure's list, and are given only where an element's atoms differ by 0.05 e or more.", "A Bader charge is not an oxidation state: in a salt it's usually smaller, and in an alloy it also counts how the atoms share the space.", "Our own script averages the atoms' charges, and gives any maximum of the density on a bond between two like atoms of a non-metal or metalloid to those atoms.", "The values leave out spin–orbit coupling.", "The remaining notes are on the crystal's structure and ground state.", "In a wide-gap oxide of Ti, V, Nb, Ta, Mo or W, the gap in r²SCAN is typically 0 to 15% below the measured edge of absorption, by our tests."], "values": {"mean_charges_e": {"Mg": 1.77, "Zn": 1.33, "W": 3.16, "O": -1.34}, "charges_of_unlike_sites_e": {"O1": -1.38, "O2": -1.29}, "mean_basin_volumes_Å3": {"Mg": 4.7, "Zn": 9.9, "W": 8.6, "O": 13.1}}, "structure": {"cell": {"a": 5.162, "c": 13.83}, "sites": [["Mg", "3a", 0, 0, 0], ["Mg", "3a", 0, 0, 0.2954], ["Zn", "3a", 0, 0, 0.5401], ["W", "3a", 0, 0, 0.7924], ["O", "9b", 0.0162, 0.2977, 0.8912], ["O", "9b", 0.0361, 0.6914, 0.393]], "relaxed_in": "r²SCAN", "starting_structure": "a calculated one, made by putting other elements into a structure from the Materials Project or the Crystallography Open Database and relaxing it with the learned potential PET-OMat"}, "ground_state": {"method": "r²SCAN", "program": "our DFT code", "energy_above_hull_meV_per_atom": 36, "magnetic_order": "none"}, "run_times": {"this_property": ["Our DFT code, r²SCAN single point with Bader charges (10 atoms, 7×7×7 k-mesh): 15 s on 4 vCPUs (AMD EPYC)."]}}